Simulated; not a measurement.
{"formula": "MnFe4B2P", "space_group": "I4/mcm", "property": "pair of antisites", "of": {"defect": "Fe and Mn on each other's sites", "charge": 0}, "method": {"name": "r²SCAN supercell, relaxed in a fixed cell", "program": "dft", "known_error": "It wasn't checked against measurement; in our tests larger cells changed it by up to 0.52 eV, and may change it by more where the two atoms aren't neighbours or leave their sites."}, "notes": ["Two nearby atoms of unlike elements, from among B, Fe and Mn, were exchanged in a ferromagnetic supercell of 80 atoms that repeats every 10.1 Å, and all atoms were relaxed in the fixed cell.", "The remaining notes are on the crystal's structure and ground state.", "r²SCAN puts the magnetic metals Cr, Fe and Co too low in energy beside many of their compounds, so one that has been made can seem unstable, most of all where that element is among its competing phases.", "r²SCAN can give a metal moments that are too large, or that the real one lacks, and can choose the wrong order."], "caution": "Some of these results are doubtful; see the notes after them.", "structure": {"cell": {"a": 5.515, "c": 10.255}, "sites": [["Mn", "4c", 0, 0, 0], ["Fe", "16l", 0.1686, 0.6686, 0.1407], ["B", "8h", 0.3829, 0.8829, 0], ["P", "4a", 0, 0, 0.25]], "relaxed_in": "r²SCAN", "starting_structure": "a calculated one from the Materials Project"}, "values": {"energy_to_exchange_two_nearby_atoms_eV": -0.15}, "ground_state": {"method": "r²SCAN", "program": "dft", "energy_above_hull_meV_per_atom": 38, "magnetic_order": "ferromagnetic"}, "notes_on_the_results": {"notes": ["The cheapest pair is Fe–Mn (2.51 Å), whose exchange takes −0.15 eV. Since that is below zero, the crystal is lower with some atoms exchanged than in this order.", "The mean distance to the atoms that were nearest to each site goes from 2.24 to 2.26 Å with Mn on Fe's site (3 B and 2 P, which end at 2.17 to 2.36 Å) and from 2.21 to 2.21 Å with Fe on Mn's site (4 B).", "The exchanged atoms' moments: Mn +2.6 μB, against +2.7 on its own site; Fe +2.6 μB, against +2.2 on its own site. Each is counted in a sphere whose size follows the atom's shortest bond, so part of a change can come from that. It changes the crystal's net moment by +0.29 μB.", "A learned potential (PET-OMat) gave DFT its first guesses, and found no other low minimum by pushing the atoms around this pair, leaving aside any in which it goes back. Also relaxed: B–Fe (2.15 Å), 3.48 eV higher; B–Fe (2.21 Å), 4.24 eV higher; B–Fe (4.21 Å), 4.94 eV higher; B–Fe (4.18 Å), 4.98 eV higher; B–Fe (3.78 Å), 5.02 eV higher; B–Fe (3.71 Å), 5.06 eV higher. Part of that comparison is only on the relaxation's coarser k-points. A further pair was relaxed only with that potential, which puts B–Mn (2.21 Å) higher, though it can misrank them."]}, "run_times": {"this_property": ["The learned potential PET-OMat, relaxations of a supercell with an antisite pair, 2 runs (80 atoms, 4 defect positions): 43 to 66 s each on 16 vCPUs (AMD EPYC).", "r²SCAN relaxation in a fixed cell, 9 runs (80 atoms, 3×3×3 k-mesh, spin-polarised): from 3.3 min (4 steps) to 10 min (10 steps) on 16 vCPUs (AMD EPYC), summing to 46 min.", "r²SCAN single point, 14 runs (spin-polarised): from 2.4 min (16 atoms, 960 k-points) to 15 min (80 atoms, 192 k-points) on 16 vCPUs (AMD EPYC), summing to 92 min.", "r²SCAN single point (16 atoms, 135 k-points, spin-polarised): 23 s on 4 vCPUs (AMD EPYC).", "Together these used 37 vCPU-hours.", "Its runs, timed or not, include those on the perfect crystal."]}}